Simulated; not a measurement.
{"formula": "Ru7IrO16", "space_group": "Immm", "property": "shifts of the vibrations at Γ with pressure", "method": {"name": "harmonic modes at Γ, from force constants by displacements in r²SCAN, in cells with 2% less and more volume, with the shape and atoms relaxed, in the same magnetic order", "program": "The DFT code, with our own scripts for the modes and their slopes", "known_error": "In our only test on a metal, Sb, the slope was nearly twice the measured one, while in 14 insulators without moments, half of 62 measured slopes, all under 10 cm⁻¹ per GPa, were met within 0.4."}, "notes": ["A Grüneisen parameter is −d ln ν/d ln V, and a slope is that times the frequency over the bulk modulus, both at zero pressure and 0 K.", "In our tests, two codes' Grüneisen parameters differed by up to 0.15 for lines above 170 cm⁻¹, and mostly by up to 0.4 for those from 90 to 150, and none under 90 was compared. For a line near 90 cm⁻¹ that pressure softens fast, they were −5.9 and −4.4.", "The k-points can move a metal's low modes far: in our tests a denser mesh raised one by half in one metal, and made a large imaginary one real in another.", "The values leave out spin–orbit coupling.", "The remaining notes are on the crystal's structure and ground state.", "Without a U, r²SCAN can turn an insulating oxide or halide with moments into a metal.", "The magnetic orders were compared without spin–orbit coupling, which is strong on Ru, and can change which is lowest.", "r²SCAN can give a metal moments that are too large, or that the real one lacks, and can choose the wrong order."], "caution": "Some of these results are doubtful; see the notes after them.", "values": {"highest_mode_slope_cm-1_per_GPa": 5.0, "highest_mode_gruneisen_parameter": 1.81, "least_gruneisen_parameter_of_modes_from_50_cm-1": -2.78, "modes": [{"frequency_cm-1": 126, "symmetry": "B2u", "allowed_in": "infrared", "gruneisen_parameter": 0.1, "slope_cm-1_per_GPa": 0.0, "kinetic_energy_and_motion": "Ru 58%, Ir 33%"}, {"frequency_cm-1": 130, "symmetry": "B3u", "allowed_in": "infrared", "gruneisen_parameter": 0.1, "slope_cm-1_per_GPa": 0.0, "kinetic_energy_and_motion": "Ru 55%, Ir 36%"}, {"frequency_cm-1": 136, "symmetry": "B2g", "allowed_in": "Raman", "gruneisen_parameter": 0.0, "slope_cm-1_per_GPa": 0.0, "kinetic_energy_and_motion": "Ru 90%"}, {"frequency_cm-1": 137, "symmetry": "B3g", "allowed_in": "Raman", "gruneisen_parameter": 0.0, "slope_cm-1_per_GPa": 0.0, "kinetic_energy_and_motion": "Ru 90%"}, {"frequency_cm-1": 181, "symmetry": "B1g", "allowed_in": "Raman", "gruneisen_parameter": -2.78, "slope_cm-1_per_GPa": -1.9, "kinetic_energy_and_motion": "O 100%"}, {"frequency_cm-1": 183, "symmetry": "B1u", "allowed_in": "infrared", "gruneisen_parameter": 1.06, "slope_cm-1_per_GPa": 0.8, "kinetic_energy_and_motion": "Ru 71%, Ir 24%"}, {"frequency_cm-1": 201, "symmetry": "B3u", "allowed_in": "infrared", "gruneisen_parameter": 1.25, "slope_cm-1_per_GPa": 1.0, "kinetic_energy_and_motion": "Ru 65%, Ir 28%"}, {"frequency_cm-1": 214, "symmetry": "B2u", "allowed_in": "infrared", "gruneisen_parameter": 1.33, "slope_cm-1_per_GPa": 1.1, "kinetic_energy_and_motion": "Ru 56%, Ir 36%"}, {"frequency_cm-1": 214, "symmetry": "B3g", "allowed_in": "Raman", "gruneisen_parameter": 1.34, "slope_cm-1_per_GPa": 1.1, "kinetic_energy_and_motion": "Ru 94%"}, {"frequency_cm-1": 227, "symmetry": "B1u", "allowed_in": "infrared", "gruneisen_parameter": 1.07, "slope_cm-1_per_GPa": 0.9, "kinetic_energy_and_motion": "Ru 52%, Ir 40%"}, {"frequency_cm-1": 230, "symmetry": "B2g", "allowed_in": "Raman", "gruneisen_parameter": 1.47, "slope_cm-1_per_GPa": 1.3, "kinetic_energy_and_motion": "Ru 93%"}, {"frequency_cm-1": 240, "symmetry": "B2u", "allowed_in": "infrared", "gruneisen_parameter": 1.4, "slope_cm-1_per_GPa": 1.3, "kinetic_energy_and_motion": "Ru 73%, O 25%"}, {"frequency_cm-1": 243, "symmetry": "B3u", "allowed_in": "infrared", "gruneisen_parameter": 1.29, "slope_cm-1_per_GPa": 1.2, "kinetic_energy_and_motion": "Ru 66%, O 28%"}, {"frequency_cm-1": 246, "symmetry": "B2g", "allowed_in": "Raman", "gruneisen_parameter": 1.4, "slope_cm-1_per_GPa": 1.3, "kinetic_energy_and_motion": "Ru 66%, O 34%"}, {"frequency_cm-1": 246, "symmetry": "B3g", "allowed_in": "Raman", "gruneisen_parameter": 1.4, "slope_cm-1_per_GPa": 1.3, "kinetic_energy_and_motion": "Ru 64%, O 36%"}, {"frequency_cm-1": 248, "symmetry": "Ag", "allowed_in": "Raman", "gruneisen_parameter": 1.39, "slope_cm-1_per_GPa": 1.3, "kinetic_energy_and_motion": "Ru 91%"}, {"frequency_cm-1": 255, "symmetry": "B1u", "allowed_in": "infrared", "gruneisen_parameter": 1.07, "slope_cm-1_per_GPa": 1.1, "kinetic_energy_and_motion": "Ru 91%"}, {"frequency_cm-1": 257, "symmetry": "Ag", "allowed_in": "Raman", "gruneisen_parameter": 1.02, "slope_cm-1_per_GPa": 1.0, "kinetic_energy_and_motion": "Ru 91%"}, {"frequency_cm-1": 288, "symmetry": "B2u", "allowed_in": "infrared", "gruneisen_parameter": 1.5, "slope_cm-1_per_GPa": 1.7, "kinetic_energy_and_motion": "Ru 92%"}, {"frequency_cm-1": 292, "symmetry": "B3u", "allowed_in": "infrared", "gruneisen_parameter": 1.49, "slope_cm-1_per_GPa": 1.7, "kinetic_energy_and_motion": "Ru 93%"}, {"frequency_cm-1": 310, "symmetry": "Ag", "allowed_in": "Raman", "gruneisen_parameter": 1.69, "slope_cm-1_per_GPa": 2.0, "kinetic_energy_and_motion": "Ru 91%"}, {"frequency_cm-1": 322, "symmetry": "B1g", "allowed_in": "Raman", "gruneisen_parameter": 0.19, "slope_cm-1_per_GPa": 0.2, "kinetic_energy_and_motion": "O 100%"}, {"frequency_cm-1": 323, "symmetry": "B1u", "allowed_in": "infrared", "gruneisen_parameter": 1.47, "slope_cm-1_per_GPa": 1.8, "kinetic_energy_and_motion": "Ru 84%"}, {"frequency_cm-1": 325, "symmetry": "Au", "allowed_in": "neither Raman nor infrared", "gruneisen_parameter": 0.23, "slope_cm-1_per_GPa": 0.3, "kinetic_energy_and_motion": "O 100%"}, {"frequency_cm-1": 327, "symmetry": "Au", "allowed_in": "neither Raman nor infrared", "gruneisen_parameter": 0.28, "slope_cm-1_per_GPa": 0.4, "kinetic_energy_and_motion": "O 100%"}, {"frequency_cm-1": 329, "symmetry": "B1g", "allowed_in": "Raman", "gruneisen_parameter": 0.14, "slope_cm-1_per_GPa": 0.2, "kinetic_energy_and_motion": "O 100%"}, {"frequency_cm-1": 338, "symmetry": "B2g", "allowed_in": "Raman", "gruneisen_parameter": 0.52, "slope_cm-1_per_GPa": 0.7, "kinetic_energy_and_motion": "O 95%"}, {"frequency_cm-1": 341, "symmetry": "B2u", "allowed_in": "infrared", "gruneisen_parameter": 0.66, "slope_cm-1_per_GPa": 0.9, "kinetic_energy_and_motion": "O 96%"}, {"frequency_cm-1": 361, "symmetry": "B1g", "allowed_in": "Raman", "gruneisen_parameter": 0.55, "slope_cm-1_per_GPa": 0.8, "kinetic_energy_and_motion": "O 100%"}, {"frequency_cm-1": 369, "symmetry": "Au", "allowed_in": "neither Raman nor infrared", "gruneisen_parameter": 0.65, "slope_cm-1_per_GPa": 0.9, "kinetic_energy_and_motion": "O 100%"}, {"frequency_cm-1": 390, "symmetry": "B3g", "allowed_in": "Raman", "gruneisen_parameter": 0.94, "slope_cm-1_per_GPa": 1.4, "kinetic_energy_and_motion": "O 64%, Ru 36%"}, {"frequency_cm-1": 396, "symmetry": "B2u", "allowed_in": "infrared", "gruneisen_parameter": 0.78, "slope_cm-1_per_GPa": 1.2, "kinetic_energy_and_motion": "O 71%, Ru 26%"}, {"frequency_cm-1": 398, "symmetry": "B3u", "allowed_in": "infrared", "gruneisen_parameter": 0.83, "slope_cm-1_per_GPa": 1.3, "kinetic_energy_and_motion": "O 71%, Ru 27%"}, {"frequency_cm-1": 404, "symmetry": "B2g", "allowed_in": "Raman", "gruneisen_parameter": 0.73, "slope_cm-1_per_GPa": 1.1, "kinetic_energy_and_motion": "O 66%, Ru 34%"}, {"frequency_cm-1": 413, "symmetry": "B1g", "allowed_in": "Raman", "gruneisen_parameter": 0.51, "slope_cm-1_per_GPa": 0.8, "kinetic_energy_and_motion": "O 100%"}, {"frequency_cm-1": 414, "symmetry": "B2u", "allowed_in": "infrared", "gruneisen_parameter": 0.96, "slope_cm-1_per_GPa": 1.5, "kinetic_energy_and_motion": "O 86%"}, {"frequency_cm-1": 417, "symmetry": "B3u", "allowed_in": "infrared", "gruneisen_parameter": 0.87, "slope_cm-1_per_GPa": 1.4, "kinetic_energy_and_motion": "O 85%"}, {"frequency_cm-1": 499, "symmetry": "B2g", "allowed_in": "Raman", "gruneisen_parameter": 1.93, "slope_cm-1_per_GPa": 3.7, "kinetic_energy_and_motion": "O 97%; stretches Ru–O"}, {"frequency_cm-1": 503, "symmetry": "B2u", "allowed_in": "infrared", "gruneisen_parameter": 1.94, "slope_cm-1_per_GPa": 3.7, "kinetic_energy_and_motion": "O 97%; stretches Ru–O"}, {"frequency_cm-1": 506, "symmetry": "B1u", "allowed_in": "infrared", "gruneisen_parameter": 1.93, "slope_cm-1_per_GPa": 3.8, "kinetic_energy_and_motion": "O 95%; stretches Ru–O"}, {"frequency_cm-1": 507, "symmetry": "B2g", "allowed_in": "Raman", "gruneisen_parameter": 1.91, "slope_cm-1_per_GPa": 3.7, "kinetic_energy_and_motion": "O 97%; stretches Ru–O"}, {"frequency_cm-1": 508, "symmetry": "B3g", "allowed_in": "Raman", "gruneisen_parameter": 2.14, "slope_cm-1_per_GPa": 4.2, "kinetic_energy_and_motion": "O 96%; stretches Ru–O"}, {"frequency_cm-1": 509, "symmetry": "B3u", "allowed_in": "infrared", "gruneisen_parameter": 1.95, "slope_cm-1_per_GPa": 3.8, "kinetic_energy_and_motion": "O 97%; stretches Ru–O"}, {"frequency_cm-1": 515, "symmetry": "B1u", "allowed_in": "infrared", "gruneisen_parameter": 1.97, "slope_cm-1_per_GPa": 3.9, "kinetic_energy_and_motion": "O 85%, Ru 15%; stretches Ru–O"}, {"frequency_cm-1": 522, "symmetry": "Ag", "allowed_in": "Raman", "gruneisen_parameter": 2.01, "slope_cm-1_per_GPa": 4.0, "kinetic_energy_and_motion": "O 96%; stretches Ru–O"}, {"frequency_cm-1": 524, "symmetry": "B2g", "allowed_in": "Raman", "gruneisen_parameter": 1.47, "slope_cm-1_per_GPa": 3.0, "kinetic_energy_and_motion": "O 100%; stretches Ru–O"}, {"frequency_cm-1": 532, "symmetry": "Ag", "allowed_in": "Raman", "gruneisen_parameter": 1.75, "slope_cm-1_per_GPa": 3.6, "kinetic_energy_and_motion": "O 91%; stretches Ru–O"}, {"frequency_cm-1": 536, "symmetry": "B3g", "allowed_in": "Raman", "gruneisen_parameter": 1.55, "slope_cm-1_per_GPa": 3.2, "kinetic_energy_and_motion": "O 99%; stretches Ru–O"}, {"frequency_cm-1": 542, "symmetry": "B1u", "allowed_in": "infrared", "gruneisen_parameter": 1.75, "slope_cm-1_per_GPa": 3.6, "kinetic_energy_and_motion": "O 93%; stretches Ru–O"}, {"frequency_cm-1": 544, "symmetry": "B2u", "allowed_in": "infrared", "gruneisen_parameter": 1.71, "slope_cm-1_per_GPa": 3.6, "kinetic_energy_and_motion": "O 97%; stretches Ir–O and Ru–O"}, {"frequency_cm-1": 567, "symmetry": "Ag", "allowed_in": "Raman", "gruneisen_parameter": 1.76, "slope_cm-1_per_GPa": 3.8, "kinetic_energy_and_motion": "O 95%; stretches Ru–O"}, {"frequency_cm-1": 593, "symmetry": "B1u", "allowed_in": "infrared", "gruneisen_parameter": 1.68, "slope_cm-1_per_GPa": 3.8, "kinetic_energy_and_motion": "O 90%; stretches Ru–O"}, {"frequency_cm-1": 611, "symmetry": "Ag", "allowed_in": "Raman", "gruneisen_parameter": 1.86, "slope_cm-1_per_GPa": 4.3, "kinetic_energy_and_motion": "O 92%; stretches Ru–O"}, {"frequency_cm-1": 615, "symmetry": "B1u", "allowed_in": "infrared", "gruneisen_parameter": 1.58, "slope_cm-1_per_GPa": 3.7, "kinetic_energy_and_motion": "O 94%; stretches Ru–O"}, {"frequency_cm-1": 625, "symmetry": "B3u", "allowed_in": "infrared", "gruneisen_parameter": 2.24, "slope_cm-1_per_GPa": 5.4, "kinetic_energy_and_motion": "O 94%; stretches Ru–O"}, {"frequency_cm-1": 629, "symmetry": "B3g", "allowed_in": "Raman", "gruneisen_parameter": 2.27, "slope_cm-1_per_GPa": 5.5, "kinetic_energy_and_motion": "O 94%; stretches Ru–O"}, {"frequency_cm-1": 638, "symmetry": "B2g", "allowed_in": "Raman", "gruneisen_parameter": 1.96, "slope_cm-1_per_GPa": 4.8, "kinetic_energy_and_motion": "O 94%; stretches Ru–O"}, {"frequency_cm-1": 644, "symmetry": "B2u", "allowed_in": "infrared", "gruneisen_parameter": 2.0, "slope_cm-1_per_GPa": 4.9, "kinetic_energy_and_motion": "O 95%; stretches Ru–O"}, {"frequency_cm-1": 646, "symmetry": "B3u", "allowed_in": "infrared", "gruneisen_parameter": 2.08, "slope_cm-1_per_GPa": 5.1, "kinetic_energy_and_motion": "O 92%; stretches Ru–O"}, {"frequency_cm-1": 648, "symmetry": "B1u", "allowed_in": "infrared", "gruneisen_parameter": 1.93, "slope_cm-1_per_GPa": 4.8, "kinetic_energy_and_motion": "O 96%; stretches Ru–O"}, {"frequency_cm-1": 652, "symmetry": "B3g", "allowed_in": "Raman", "gruneisen_parameter": 2.01, "slope_cm-1_per_GPa": 5.0, "kinetic_energy_and_motion": "O 95%; stretches Ru–O"}, {"frequency_cm-1": 659, "symmetry": "B2u", "allowed_in": "infrared", "gruneisen_parameter": 2.25, "slope_cm-1_per_GPa": 5.7, "kinetic_energy_and_motion": "O 90%; stretches Ru–O"}, {"frequency_cm-1": 664, "symmetry": "Ag", "allowed_in": "Raman", "gruneisen_parameter": 1.93, "slope_cm-1_per_GPa": 4.9, "kinetic_energy_and_motion": "O 100%; stretches Ru–O"}, {"frequency_cm-1": 673, "symmetry": "B1u", "allowed_in": "infrared", "gruneisen_parameter": 1.78, "slope_cm-1_per_GPa": 4.6, "kinetic_energy_and_motion": "O 99%; stretches Ru–O"}, {"frequency_cm-1": 686, "symmetry": "B3u", "allowed_in": "infrared", "gruneisen_parameter": 1.99, "slope_cm-1_per_GPa": 5.2, "kinetic_energy_and_motion": "O 92%; stretches Ir–O and Ru–O"}, {"frequency_cm-1": 688, "symmetry": "Ag", "allowed_in": "Raman", "gruneisen_parameter": 1.7, "slope_cm-1_per_GPa": 4.5, "kinetic_energy_and_motion": "O 99%; stretches Ru–O"}, {"frequency_cm-1": 694, "symmetry": "B1u", "allowed_in": "infrared", "gruneisen_parameter": 1.79, "slope_cm-1_per_GPa": 4.8, "kinetic_energy_and_motion": "O 99%; stretches Ru–O"}, {"frequency_cm-1": 697, "symmetry": "Ag", "allowed_in": "Raman", "gruneisen_parameter": 1.8, "slope_cm-1_per_GPa": 4.8, "kinetic_energy_and_motion": "O 100%; stretches Ru–O and Ir–O"}, {"frequency_cm-1": 713, "symmetry": "Ag", "allowed_in": "Raman", "gruneisen_parameter": 1.81, "slope_cm-1_per_GPa": 5.0, "kinetic_energy_and_motion": "O 100%; stretches Ru–O"}], "bulk_modulus_GPa": 261, "percent_change_of_axes_for_1_percent_of_volume": {"a": 0.4, "b": 0.41, "c": 0.19}}, "structure": {"cell": {"a": 6.351, "b": 6.353, "c": 12.48}, "sites": [["Ru", "2a", 0, 0, 0], ["Ru", "4i", 0, 0, 0.2495], ["Ru", "4j", 0.5, 0, 0.1246], ["Ru", "4j", 0.5, 0, 0.3746], ["Ir", "2c", 0.5, 0.5, 0], ["O", "4e", 0.3042, 0, 0], ["O", "4f", 0.1944, 0.5, 0], ["O", "8l", 0, 0.1956, 0.1251], ["O", "8l", 0, 0.1943, 0.3746], ["O", "8m", 0.3055, 0, 0.2497]], "relaxed_in": "r²SCAN", "starting_structure": "an ordered model of a disordered alloy, made by putting other elements into a structure from the Materials Project or the Crystallography Open Database and relaxing it with the learned potential PET-OMat"}, "ground_state": {"method": "r²SCAN", "program": "dft", "energy_above_hull_meV_per_atom": 0, "magnetic_order": "ferrimagnetic"}, "notes_on_the_results": {"notes": ["If it's really a metal, free electrons largely hide the infrared lines.", "A separate calculation of its harmonic spectrum, by frozen waves, found no imaginary mode at its own wavevectors."]}, "run_times": {"this_property": ["r²SCAN relaxation in a fixed cell, 6 runs (24 atoms, 360 k-points, spin-polarised): from 42 s (2 steps) to 4.5 min (4 steps) on 16 vCPUs (AMD EPYC), summing to 9.3 min.", "r²SCAN finite-difference Γ-point phonons with their ground state, 3 runs (24 atoms, 360 k-points, spin-polarised): 46 to 50 min each on 16 vCPUs (AMD EPYC), summing to 2.4 h.", "Together these used 41 vCPU-hours."]}}